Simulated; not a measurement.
{"formula": "Sr2MnTeO6", "space_group": "I4/m", "property": "Bader charges", "method": {"name": "r²SCAN+U (U = 1.7 eV on Mn), with Bader's analysis of the density", "program": "our DFT code", "known_error": "In our tests on over 100 crystals, our DFT code's and VASP's mean charges of an element differed by 0.01 e in the median, and by about 0.3 e at most, in perchlorates, where our DFT code's match a calculation with all the electrons."}, "notes": ["A Bader charge is not an oxidation state: in a salt it's usually smaller, and in an alloy it also counts how the atoms share the space.", "Our own script averages the atoms' charges, and gives any maximum of the density on a bond between two like atoms of a non-metal or metalloid to those atoms.", "The values leave out spin–orbit coupling.", "The remaining notes are on the crystal's structure and ground state.", "In our tests on oxides of divalent Mn or Ni, the gap in r²SCAN with a U was mostly too narrow, by up to 1.8 eV.", "r²SCAN+U can choose the wrong magnetic order, or give one to a crystal that really has none."], "values": {"mean_charges_e": {"Sr": 1.64, "Mn": 1.59, "Te": 3.38, "O": -1.38}, "mean_basin_volumes_Å3": {"Sr": 16.2, "Mn": 9.1, "Te": 8.3, "O": 13.4}}, "structure": {"cell": {"a": 5.651, "c": 8.146}, "sites": [["Sr", "4d", 0, 0.5, 0.25], ["Mn", "2a", 0, 0, 0], ["Te", "2b", 0, 0, 0.5], ["O", "4e", 0, 0, 0.2627], ["O", "8h", 0.2168, 0.3093, 0]], "relaxed_in": "r²SCAN+U (U = 1.7 eV on Mn)", "starting_structure": "a calculated one from the Open Quantum Materials Database"}, "ground_state": {"method": "r²SCAN+U", "program": "our DFT code", "energy_above_hull_meV_per_atom": 0, "magnetic_order": "antiferromagnetic"}, "run_times": {"this_property": ["Our DFT code, r²SCAN+U single point with Bader charges (20 atoms, 150 k-points, spin-polarised): 18 s on 16 vCPUs (AMD EPYC)."]}}